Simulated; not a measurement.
{"formula": "NdPdBi", "space_group": "F-43m", "property": "second-order optical susceptibility", "method": {"name": "r²SCAN perturbation theory to third order, for the electrons at low frequency with the ions held, on the structure from r²SCAN+rVV10", "program": "Our DFT code, with our own scripts for the figures over directions", "known_error": "The error of these figures isn't known, since our tests against measurement counted no such run."}, "notes": ["The response has local fields but no excitons, and keeps r²SCAN's own gap, which is about 0.2 eV on its k-mesh, though a mesh can miss the band edges.", "A direction in square brackets is a lattice vector's.", "If spin–orbit coupling, which this response leaves out, makes the real gap narrower than r²SCAN's is without it, the electrons' response is probably larger, and if it closes or inverts the gap these values don't hold.", "The remaining notes are on the crystal's structure and ground state.", "Nd is calculated as trivalent, with its 4f electrons held in the core, so their moment and levels are left out. Its PAW file is pslibrary's, regenerated with an added f projector that was set by agreement with VASP.", "Without spin–orbit coupling, the gap in r²SCAN+rVV10 of a compound of Pb, Bi or Po can be far wider than the real one, as it is in PbTe and Bi₂Te₃."], "caution": "Some of these results are doubtful; see the notes after them.", "structure": {"cell": {"a": 6.785}, "sites": [["Nd", "4a", 0, 0, 0], ["Pd", "4c", 0.25, 0.25, 0.25], ["Bi", "4b", 0.5, 0.5, 0.5]], "relaxed_in": "r²SCAN+rVV10", "starting_structure": "a calculated one from the Materials Project"}, "values": {"powder_d_pm_per_V": null, "largest_d_with_pump_and_harmonic_polarised_alike_pm_per_V": null}, "ground_state": {"method": "r²SCAN+rVV10", "program": "our DFT code", "energy_above_hull_meV_per_atom": 0, "magnetic_order_without_4f_moments": "none"}, "notes_on_the_results": {"notes": ["This run failed a check, so its figures are only in these notes, as calculated, and aren't given as values. In r²SCAN+rVV10 the gap is only 0.23 eV, under our limit of 0.3 eV, below which a response of third order may be far off. In r²SCAN+rVV10 the least direct gap is only 0.58 eV, under our limit of 0.7 eV, below which a response of third order depends strongly on the gap, and may not be converged.", "d = χ⁽²⁾/2 in pm/V, with x, y and z along a, b and c: d₁₄ = −1495, and symmetry gives the rest.", "Kurtz and Perry's root mean square over orientations, as for a powder, is 1263 pm/V. With the pump and its harmonic polarised alike, d reaches 1726 pm/V, along [111].", "The electrons' refractive index at low frequency is 4.466. Miller's ratio, the powder's d over the cube of the mean susceptibility of 18.9, is 0.186 pm/V. The run bounds its own numerical error at 9.62 pm/V in an entry of d.", "The remaining notes are on the crystal's structure and ground state.", "Learned potentials relaxed some other structures of this formula and put them higher, and DFT didn't calculate them, so one may still be lower.", "A further run in VASP shows that spin–orbit coupling may open, close or invert a gap in the ground state."]}, "run_times": {"this_property": ["Our DFT code, r²SCAN DFPT Raman tensors and χ⁽²⁾ with their ground state (3 atoms, 5×5×5 k-mesh, 8×8×8 non-uniform k-mesh for the field's response in a reduced basis): 2.7 min on 16 vCPUs (AMD EPYC)."]}}